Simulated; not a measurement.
{"step": "CHC(CF3)O* → CC(CF3)O* + H*", "face": "Rh(111)", "about": "Part of a network of reactions for the thermal atomic layer deposition of Rh on itself. The slab was cut from the crystal at rev-vdW-DF2's lattice (a = 3.811 Å), and is 6.6 Å thick, with its lowest 50% of atoms held. In rev-vdW-DF2's tests of this slab with Cl, CO and an adatom, a finer k-mesh than the energies' moved an energy of adsorption by up to 0.01 eV (0.6%), a wider cell (where the site was the same) by 0.04 eV (2.1%), and more held layers by 0.06 eV (3.0%), where the percentages are of those energies' mean size. The clean slab has no moment in rev-vdW-DF2, but r²SCAN+rVV10 has a magnetic state that is 3 meV an atom lower, which isn't used.", "method": "Plane-wave PAW DFT in our DFT code. rev-vdW-DF2 made the structures and vibrations, from starts that learned potentials proposed, and r²SCAN+rVV10, optB88-vdW and RPBE are single points on those structures. optB88-vdW is close kin to rev-vdW-DF2, so their agreement shows little, and RPBE has no dispersion, so it binds large fragments too weakly. A star marks what is adsorbed. Each fragment is alone in its cell on a clean face, where a film that grows is crowded and rough. Energies are electronic, with no zero-point energy unless they say so. The slab is Rh64, with its lowest 32 atoms held, in a cell of 1.01 nm² by 25 Å, with a dipole correction. Its k-mesh is 2×2 shifted for structures and 3×3 shifted for energies, which are extrapolated from a Gaussian smearing of 0.2 eV. Each energy had a search for lower electronic states. rev-vdW-DF2's also tested for a magnet, and the other methods have spin only where it found one. Wavenumbers are with the slab held still, so by the reduced mass the stretch of a bond to one of its atoms is too low, by up to about half where that atom is much the lighter. Reactants and products are each at their lowest found, and apart, from runs that aren't among those timed here. Atoms count as bonded within 1.22 times the sum of their covalent radii plus 0.1 Å, and hollows of different stacking aren't told apart.", "search": "The learned potential PET-MAD began 18 scans and 40 guesses with the bonds half made, and refined the lowest, which it also tried at 24 other places. Another learned potential climbed from 32 copies of the lowest tops. DFT tried 2 of the lowest paths, and a lower one may exist. Moves between sites and conformers are taken to be faster than the step. One calculator jumped between all these structures, which is the likely cause of any warning on its trajectory's energy.", "known_errors": ["Against 15 barriers of small molecules on Ru, Rh, Ir and NiAl, derived from measurements (three are those of functionals that match molecular beams, one of them RPBE), the mean absolute error was 0.41 eV (46% of the mean size) in rev-vdW-DF2, 0.50 (55%) in r²SCAN+rVV10, 0.35 (39%) in optB88-vdW and 0.16 (18%) in RPBE. On average rev-vdW-DF2 put the 7 from the gas 0.56 eV (77%) too low, the 5 splittings on the surface 0.29 eV (31%) too low and the 3 recombinations 0.28 eV (22%) too high. In rev-vdW-DF2, 29 differences between them of over 0.2 eV (0.87 on average) were 58% off, and 86% had the right sign. So rev-vdW-DF2 missed our pass mark (0.2 eV and 25%, with differences under 50% off and 85% right in sign). RPBE met it. Trends between faces are barely tested. No measured case had a halogen, a precursor or a large ligand, or was on Mo or a silicide.", "A random 162 steps were searched again on PET-MAD alone, about three times as hard and from another seed. In rev-vdW-DF2 its top was over 0.1 eV lower (about 14% of a typical barrier) in 24, and that much higher in 11. Only 10 of the lower ones were converged saddles that lead to the products, and those were at most 0.5 eV lower.", "As a test of the program alone, VASP made r²SCAN+rVV10 single points on the same structures for 1099 steps of smaller fragments without spin. Its barriers differed from our DFT code's by a mean 0.004 eV (0.6% of their mean size), and by at most 0.03."], "outcome": "The top is a saddle that was converged on DFT's forces, with a negative curvature along its mode. DFT relaxations from its two sides gave the structures before and after it. Those could stop at 0.05 eV/Å, so either may be a shelf and no true minimum.", "top_above_the_reactants_eV": {"rev-vdW-DF2": 0.52, "r²SCAN+rVV10": 0.52, "optB88-vdW": 0.59, "RPBE": 0.57, "range": "0.07 eV, 13% of their mean size (0.07 eV without RPBE)"}, "reaction_energy_eV": {"rev-vdW-DF2": -0.05, "r²SCAN+rVV10": -0.11, "optB88-vdW": 0.02, "RPBE": -0.01, "range": "0.13 eV, of values near zero (0.13 eV without RPBE)", "signs": "too near zero to tell"}, "rates": {"about": "By transition-state theory, at kT/h over the highest in free energy of the top and the two sides, with no tunnelling, diffusion or count of equivalent paths. Where two fragments meet, a constant is per site, and is to be multiplied by both coverages. The adsorbate's atoms vibrate harmonically on a rigid slab, with imaginary modes and those under 50 cm⁻¹ raised to that, which understates the entropy of what is loosely bound.", "°C": [200, 300, 400], "forward": {"rev-vdW-DF2_zero_point_change_to_the_top_eV": -0.13, "rev-vdW-DF2_prefactor_over_the_top_at_300_°C_per_s": "7.2e+12", "log10_rate_constant_per_s": {"rev-vdW-DF2": [8.6, 9.4, 10.0], "r²SCAN+rVV10": [8.7, 9.4, 10.0], "optB88-vdW": [7.9, 8.8, 9.5], "RPBE": [8.1, 9.0, 9.6], "range": [0.8, 0.6, 0.5], "range_without_RPBE": [0.8, 0.6, 0.5]}}, "backward": {"rev-vdW-DF2_zero_point_change_to_the_top_eV": -0.02, "rev-vdW-DF2_prefactor_over_the_top_at_300_°C_per_s": "1.2e+13", "log10_rate_constant_per_s": {"rev-vdW-DF2": [7.1, 8.2, 9.0], "r²SCAN+rVV10": [6.6, 7.8, 8.6], "optB88-vdW": [7.1, 8.2, 9.0], "RPBE": [7.0, 8.1, 8.9], "range": [0.5, 0.4, 0.4], "range_without_RPBE": [0.5, 0.4, 0.4]}}}, "in_rev-vdW-DF2": {"apart": {"CHC(CF3)O*": "C to 3 Rh; C to 1 Rh; O to 1 Rh", "CC(CF3)O*": "C to 3 Rh; C to 1 Rh; O to 1 Rh", "H*": "H to 3 Rh"}, "along_the_path": {"before": {"eV_against_the_top_on_the_structures_mesh": -0.47, "parting_C1–H2_Å": 1.11, "bonded": "C to 3 Rh; C to 1 Rh; O to 1 Rh"}, "top": {"eV_against_the_top_on_the_structures_mesh": 0.0, "parting_C1–H2_Å": 1.61, "bonded": "C to 3 Rh; H to 1 Rh; C to 1 Rh; O to 1 Rh"}, "after": {"eV_against_the_top_on_the_structures_mesh": -0.61, "parting_C1–H2_Å": 3.31, "bonded": "C to 3 Rh; H to 3 Rh; C to 1 Rh; O to 1 Rh"}}, "at_the_top": {"bonds_to_the_slab_Å": {"C1–Rh(s)": [1.96, 2.02, 2.04], "H2–Rh(s)": [1.63], "C3–Rh(s)": [2.22], "O4–Rh(s)": [2.09]}, "own_bonds_Å": {"C1–C3": 1.46, "C3–O4": 1.32, "C3–C5": 1.53, "C5–F6": 1.35, "C5–F7": 1.35, "C5–F8": 1.35}, "bader_charge_e": -0.69, "bader_charges_e": {"C1": -0.32, "H2": 0.04, "C3": 0.67, "O4": -0.97, "C5": 1.77, "F6": -0.61, "F7": -0.63, "F8": -0.64}, "work_function_eV": {"clean": 5.43, "with_it": 5.8}, "d_band_centre_of_the_bonded_atoms_when_clean_eV": -1.77, "largest_move_of_a_slab_atom_Å": 0.18, "wavenumbers_cm-1": "822i 39 50 64 145 172 217 263 363 381 440 457 494 534 622 634 666 783 1082 1090 1100 1197 1257 1849", "structure_Å": "C1 0.00 0.00 1.27; H2 -0.11 1.51 1.80; C3 -0.72 -0.98 2.07; O4 -0.34 -2.24 2.08; C5 -1.62 -0.59 3.25; F6 -0.94 -0.74 4.41; F7 -2.71 -1.38 3.31; F8 -2.03 0.69 3.18; Rh(s) -1.49 -0.64 0.02; Rh(s) 1.37 -0.64 0.02; Rh(s) -0.07 1.70 0.18; Rh(s) -0.07 -2.96 0.14"}}, "run_times": ["a search for a fragment's poses with the learned potential PET-MAD (72 atoms): 214 s on 16 vCPUs (AMD EPYC).", "a search for a step's saddles with the learned potential PET-MAD (72 atoms): 359 s on 16 vCPUs (AMD EPYC).", "rev-vdW-DF2 search for a saddle and its ends in our DFT code, with the learned potential PET-MAD choosing the steps (72 atoms): 723 s on 16 vCPUs (AMD EPYC).", "rev-vdW-DF2 relaxation of a slab in our DFT code (64 atoms): 27 s on 16 vCPUs (AMD EPYC).", "rev-vdW-DF2 single point on a slab in our DFT code, with a search for lower electronic states, 3 runs (64 to 72 atoms): 18 to 507 s each on 16 vCPUs (AMD EPYC).", "r²SCAN+rVV10 single point on a slab in our DFT code, with a search for lower electronic states, 2 runs (64 to 72 atoms): 101 to 252 s each on 16 vCPUs (AMD EPYC, Intel Xeon).", "optB88-vdW single point on a slab in our DFT code, with a search for lower electronic states, 2 runs (64 to 72 atoms): 40 to 96 s each on 16 vCPUs (AMD EPYC, Intel Xeon).", "RPBE single point on a slab in our DFT code, with a search for lower electronic states, 2 runs (64 to 72 atoms): 29 to 107 s each on 16 vCPUs (AMD EPYC, Intel Xeon).", "searches for saddles and their ends with a learned potential, and not DFT (72 atoms): 19 s on one shared H100.", "rev-vdW-DF2 force constants of an adsorbate by finite differences in our DFT code, 2 runs (72 atoms): 553 to 617 s each on 16 vCPUs (Intel Xeon)."]}